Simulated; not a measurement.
{"formula": "La3Ni3Ir", "space_group": "Cmcm", "property": "Bader charges", "method": {"name": "r²SCAN, with Bader's analysis of the density", "program": "our DFT code", "known_error": "In our tests on over 100 crystals, our DFT code's and VASP's mean charges of an element differed by 0.01 e in the median, and by about 0.3 e at most, in perchlorates, where our DFT code's match a calculation with all the electrons."}, "notes": ["Sites are numbered by element in the order of the structure's list, and are given only where an element's atoms differ by 0.05 e or more.", "A Bader charge is not an oxidation state: in a salt it's usually smaller, and in an alloy it also counts how the atoms share the space.", "Our own script averages the atoms' charges, and gives any maximum of the density on a bond between two like atoms of a non-metal or metalloid to those atoms.", "Electrons between the atoms, as in an electride, count as an atom's unless the density has a maximum there.", "The values leave out spin–orbit coupling."], "values": {"mean_charges_e": {"La": 1.2, "Ni": -0.74, "Ir": -1.35}, "charges_of_unlike_sites_e": {"Ni1": -1.11, "Ni2": -0.56}, "mean_basin_volumes_Å3": {"La": 22.5, "Ni": 17.5, "Ir": 24.6}}, "structure": {"cell": {"a": 4.438, "b": 9.494, "c": 13.727}, "sites": [["La", "4c", 0, 0.0372, 0.25], ["La", "8f", 0, 0.261, 0.5982], ["Ni", "4c", 0, 0.3412, 0.25], ["Ni", "8f", 0, 0.45, 0.0856], ["Ir", "4a", 0, 0, 0]], "relaxed_in": "r²SCAN", "starting_structure": "a calculated one from the Alexandria database"}, "ground_state": {"method": "r²SCAN", "program": "our DFT code", "energy_above_hull_meV_per_atom": 55, "magnetic_order": "none"}, "run_times": {"this_property": ["Our DFT code, r²SCAN single point with Bader charges (14 atoms, 324 k-points): 22 s on 16 vCPUs (AMD EPYC)."]}}